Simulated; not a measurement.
{"title": "H• breaking the Si–Si back bond of (*Si)₂SiCl₂, on Si₀.₅Ge₀.₅(100)-(2×1), with one Cl on each dimer atom (after 1 Cl₂), at site 6", "sort": "a radical's attack on a back bond", "process": "chemical etching, by neutral molecules or atoms in a vacuum, with no ions, light or solvent", "equation": "(*Si)₂SiCl₂ + H(g) → (*Si)SiHCl₂ + *Si•", "notation": "A star marks an atom that is bound to the rest of the solid, a dot a dangling bond, and (g) one molecule or atom in the gas.", "surface": "Si₀.₅Ge₀.₅(100)-(2×1), with one Cl on each dimer atom. The surface had already been through (*GeCl)(*Si)₂SiCl + Cl₂(g) → (*Si)₂SiCl₂ + *GeCl₂. Each earlier step gave the lowest such product that a search found, whatever its barrier.", "molecules": ["H, hydrogen atom"], "series": [{"series": "A radical breaks one of a surface atom's bonds (the surface: Si₀.₅Ge₀.₅(100)-(2×1), with one Cl on each dimer atom; the site: 6; the bond: to *Si (a back bond); the atom's end groups: Cl₂; the atom's bonds to the solid: 2; the atom that the radical attacks: the reacting one; the earlier steps: 1 × Cl₂)", "what_changes": "the etchant", "here": "H"}, {"series": "A radical breaks one of a surface atom's bonds (the etchant: H; the atom's end groups: Cl₂; the atom's bonds to the solid: 2; the atom that the radical attacks: the reacting one; the earlier steps: 1 × Cl₂; the kind of bond: one to the solid)", "what_changes": "the surface and its site, and where an atom has unlike bonds the one that breaks", "here": "Si₀.₅Ge₀.₅(100)-(2×1), with one Cl on each dimer atom; site 6; (*Si)₂SiCl₂; bond to *Si (a back bond)"}, {"series": "A radical breaks one of a surface atom's bonds (the etchant: H; the surface: Si₀.₅Ge₀.₅(100)-(2×1), with one Cl on each dimer atom; the site: 6; the atom's end groups at first: Cl; the atom that the radical attacks: the reacting one; the kind of bond: one to the solid; the earlier steps' gas: Cl₂)", "what_changes": "the number of earlier steps on that atom, and where an atom has unlike bonds the one that breaks", "here": "1, (*Si)₂SiCl₂, bond to *Si (a back bond)"}, {"series": "A radical breaks one of a surface atom's bonds (the etchant: H; the surface: Si₀.₅Ge₀.₅(100)-(2×1), with one X on each dimer atom; the site: atom 55, (*Si)₂SiX₂; the bond: to *Si (a back bond); the atom's end groups: X₂; the atom's bonds to the solid: 2; the atom that the radical attacks: the reacting one; the earlier steps: 1 × X₂)", "what_changes": "the halogen X", "here": "Cl"}], "method": {"slab": "The slab was cut from the bulk crystal, with 7 atomic layers and an H-capped back. The lowest 2 layers and their H are held. For this record DFT relaxed all but the 32 held atoms of the slab's 82 (Ge₂₈Si₂₈H₁₆Cl₁₀), in a periodic cell of 11.07 by 11.07 Å at 90° (1.22 nm²) that is 25 Å high. The cell's sides and the held atoms' places were set beforehand, with our DFT code, another plane-wave PAW code.", "dft": "Plane-wave PAW DFT in VASP 6.6.1, with a cutoff of 500 eV, a 2×2 mesh of k-points shifted from Γ by 0.5 and 0.5 of a step, Gaussian smearing of 0.01 eV and a dipole correction. Each gas is one molecule in a box, at the same cutoff. The PAW datasets are VASP's Cl_h, Ge_GW, H_GW and Si, whose projectors are applied in real space on slabs. Structures were converged on r²SCAN+rVV10's own forces, to 0.03 eV/Å unless a doubt says otherwise, by our optimiser, in which a learned potential only chooses the next point. Each energy is then a single point from a fresh start, with its total moment held at a whole number. Where a closed shell on a slab had orbitals that polarise easily, or a narrow gap, a start with opposed moments was tried too, and a triplet if that won, if the gap was narrow or, in r²SCAN+rVV10, if one atom had filled and empty levels close together. A molecule with a small gap was tried at other total moments. Other methods began from r²SCAN+rVV10's moments, and on a slab kept an open shell's total. The lowest state is given, and that search can miss a lower one. The values in HSE06-D3(BJ), rev-vdW-DF2 and RPBE are such single points on r²SCAN+rVV10's structures, and not those methods' own minima or saddles. RPBE has no dispersion term, so can put a state that dispersion binds, as it does a large adsorbed molecule, far too high. Short launches in RPBE start each run, seed its spins, and print the charges of r²SCAN+rVV10's orbitals, which they then hold still. Their energies and forces, of which VASP can warn, aren't used. HSE06's exact exchange is on VASP's coarser grid (PRECFOCK = Fast), which by an estimate puts about 1% of such cases off by 0.02 to 0.05 eV, or over 10% of a small value.", "search": "Paths were searched with the potential PET-MAD (PET-MAD-S 1.6, learned from r²SCAN without spin), with D3(BJ) added. From 2 choices of reacting atoms it relaxed 112 poses with the bonds half made, tried to climb from 18 of them to saddles, and drove the bonds from 26 other starts, and found 3 paths, repeats included. One of the lowest paths was then tried in DFT. A path, or another reaction altogether, may exist. Beside those counts, a second search from 35 new starts, with another learned potential, offered DFT no further path. Paths that begin after some other reaction were refused. Products with no other broken bond were also sought from every side of the bond. In a further try DFT led the etchant to the bond along 5 open lines, which PET-MAD had helped to choose. On a line, one of the etchant's atoms was held near points 0.2 Å apart while the rest relaxed roughly, and was then let go. Saddles were sought freely from the humps of any line that ended as asked. Of 5 starts, 5 gave the step's new bonds with no other change, and none took the etchant to another atom or bond. On 5 lines of the former, the saddle that was found led elsewhere. That gave no whole path that could be used.", "zero_point_terms": "They are harmonic, from the vibrations of 9 atoms at and around the reacting bonds, with all the others held. DFT's are from central differences of 0.03 Å, which soften the turning of an X–H, so that a free H₂'s or HF's reads up to about 200i cm⁻¹. "}, "known_errors": ["For five abstractions of H from silanes and germane by H or Br atoms in the gas, whose measured activation energies are 0.03 to 0.22 eV, r²SCAN+rVV10 and HSE06-D3(BJ) gave no barrier, and CCSD(T) on r²SCAN+rVV10's paths was 67% too low, so all missed our mark. The highest step of one atom's removal didn't predict the measured activation energies of eight whole etches of Si and SiO₂, and missed our mark. Three of those, all by halogens or their atoms, had a stage for which no path to a stable product was found, and the other five were off by 0.8 eV on average (about 80%). These checks, and any counts of repeated searches, are from calculations in our DFT code, another code. The quickest 26 of 28 steps that were searched afresh in both codes had the same sort of outcome, though in one a search found only a part of the path. Their r²SCAN+rVV10 barriers and other energies differed by a mean 0.018 eV (under 2%), and by at most 0.05 eV but for two reaction energies (0.13 and 0.28 eV), whose searches probably found different products. The other 2 weren't compared.", "In a random 44 steps with a whole barrier, a harder search from another seed moved that by a mean 0.04 eV (3%), and lowered no highest saddle by over 0.05 eV, but in two it found only a barrier 0.3 or 0.5 eV (5 or 48%) higher. Of eight with a partial or stray path, it lowered one by 1.05 eV (75% of those barriers' mean). Of 11 with no barrier, it gave a saddle in one. ", "Energies are electronic ones, extrapolated to no smearing, with no zero-point, thermal or entropy terms and no spin–orbit coupling. They hold for this slab and coverage, and the slab's size wasn't varied for this case.", "A surface that earlier steps prepared may not be in its lowest form. ", "So the lack of a path doesn't show that this step is hard."], "doubts": ["Semilocal DFT spreads an unpaired electron too widely, which usually lowers a radical's barriers, and can remove them.", "The alloy is one random arrangement, with each layer half Ge and every dimer Si–Ge, whereas Ge gathers at a real face.", "Some of these results are doubtful; see the notes after them."], "reacting_bonds": {"mechanism_searched": "The radical binds to the reacting Si atom, and the bond parts. An attack on the bond's other atom is another step.", "where_the_product's_search_began": "directly", "bonds_to_form": ["Si55–H83"], "bonds_to_break": ["Si55–Si48"]}, "outcome": "No path for this step was found, so the barrier is unknown. The search ended thus: “It reacted in another way first.” The product is the lowest that a separate search with the potential found, relaxed by DFT. One line along which DFT led the etchant did end with the step's bonds made and parted, though it gave no saddle that leads there. In r²SCAN+rVV10 its rough points rose by up to 0.04 eV, and its top lay at -0.02 eV from the reactants apart. So from that line's start the barrier is probably no higher than that rise.", "values": [{"quantity": "barrier", "definition": "No path was found.", "eV": null}, {"quantity": "reaction energy", "definition": "The energy of the surface after the step less that of the reactants apart. It's negative where the step releases energy.", "eV": {"r²SCAN+rVV10": -2.13, "HSE06-D3(BJ)": -2.03, "rev-vdW-DF2": -2.0, "RPBE": -1.81}, "agreement": "The slab's 3 methods with dispersion agree on the sign, and span 0.13 eV, or 6% of r²SCAN+rVV10's value. RPBE, without dispersion, has the same sign as r²SCAN+rVV10.", "zero_point_term_to_add_eV": {"r²SCAN+rVV10": 0.21}}], "states": {"about": "All of these are r²SCAN+rVV10's, unless a key names another method. An atom's number is its place in the cell, and a bonded neighbour is any atom within about 1.3 times the sum of the covalent radii, which at a saddle can be a mere contact. Energies count from the surface before the step, with any arriving gas far away. Stiff vibrations are the harmonic ones above 1300 cm⁻¹, of the atoms around the reacting bonds alone. An atom's moment is that within its Voronoi cell. A slab's gap and edges are those of the whole thin slab at its k-points, surface states and underside included, so they aren't the material's own. Those points omit Γ, so they can overstate even the slab's gap, and serve only to compare states. The dipole is the whole cell's, and is positive where its positive end is on top. Bader's charges are left out where their basins were doubtful, and on a slab with covalent bonds between like atoms, where their signs can mislead. Hirshfeld's are on another scale, and are usually several times smaller. ", "in_order": [{"state": "the surface before the step", "is": "a minimum", "lengths_Å": {"Si55–Si48": 2.33}, "bonded_neighbours_Å": {"Si48": "Si55 2.33, Si35 2.35, Si40 2.35, Ge56 2.41", "Si55": "Cl79 2.04, Cl81 2.06, Si48 2.33, Si47 2.33"}, "hirshfeld_charges_e": {"Si48": -0.02, "Si55": 0.17}, "gap_eV": {"r²SCAN+rVV10": 1.42, "HSE06-D3(BJ)": 1.84}, "band_edges_from_the_vacuum_eV": {"r²SCAN+rVV10": {"highest_filled": -6.28, "lowest_empty": -4.85}, "HSE06-D3(BJ)": {"highest_filled": -6.56, "lowest_empty": -4.72}}, "dipole_e_Å": -0.9}, {"state": "the arriving gas", "is": "an atom of H", "bonded_neighbours_Å": {"H83": "none"}, "hirshfeld_charges_e": {"H83": 0.0}, "moments_muB": {"molecule": 1.0, "H83": 1.0}}, {"state": "the surface after the step", "is": "a minimum", "energy_eV": -2.13, "lengths_Å": {"Si55–H83": 1.48, "Si55–Si48": 3.96}, "stiff_vibrations_per_cm": [2219], "bonded_neighbours_Å": {"Si48": "Si35 2.33, Si40 2.35, Ge56 2.39", "Si55": "H83 1.48, Cl81 2.03, Cl79 2.06, Si47 2.38", "H83": "Si55 1.48"}, "hirshfeld_charges_e": {"Si48": 0.01, "Si55": 0.23, "H83": -0.09}, "moments_muB": {"cell": 1.0, "Si48": 0.58}, "gap_eV": {"r²SCAN+rVV10": 0.94, "HSE06-D3(BJ)": 1.27}, "band_edges_from_the_vacuum_eV": {"r²SCAN+rVV10": {"highest_filled": -5.89, "lowest_empty": -4.95}, "HSE06-D3(BJ)": {"highest_filled": -6.13, "lowest_empty": -4.86}}, "dipole_e_Å": -0.84}]}, "structures": {"about": "Positions in Å of the reacting groups and the atoms that hold them, with the vacuum along +z. The minima and saddles are r²SCAN+rVV10's. The slab is periodic in its plane, so two bonded atoms may be printed a cell apart.", "the surface before the step": "Si35 2.72 -0.02 12.41; Si40 0.00 2.83 12.50; Si47 -1.29 -1.46 13.90; Si48 1.40 1.39 13.73; Si55 0.04 0.06 15.07; Ge56 3.20 2.25 15.08; Cl79 -1.18 1.19 16.24; Cl81 1.29 -0.80 16.46", "the surface after the step": "Si35 2.77 -0.02 12.36; Si40 0.05 2.77 12.53; Si47 -1.38 -1.39 14.11; Si48 1.45 1.31 13.74; Si55 -1.37 -0.12 16.12; Ge56 3.24 2.13 15.11; Cl79 -0.30 1.64 16.05; Cl81 -0.98 -0.91 17.94; H83 -2.81 0.24 16.11"}, "notes_on_the_results": {"doubts": ["The layer is crowded, with a Cl of the reacting atom 2.99 Å from another atom's, and the energies include that strain or its relief."]}, "run_times": ["search for the lowest product with the learned potential PET-MAD and D3(BJ), 2 runs (82 to 83 atoms): 193 to 205 s each on 16 vCPUs (AMD EPYC).", "relaxations with the learned potential PET-MAD and D3(BJ) (82 atoms): 173 s on 8 vCPUs (AMD EPYC).", "search for the step's paths with the learned potential PET-MAD and D3(BJ), 2 runs (83 atoms): 3,481 to 3,823 s each on 16 vCPUs (AMD EPYC).", "starts for a second search with the learned potential PET-MAD and D3(BJ), 2 runs (83 atoms): 153 to 293 s each on 8 vCPUs (AMD EPYC).", "searches for saddles and their ends with a learned potential, and not DFT, 2 runs (83 atoms): 107 to 110 s each on one shared H100.", "single points on a second search's paths with the learned potential PET-MAD and D3(BJ) (83 atoms): 49 s on 4 vCPUs (AMD EPYC).", "single points of a molecule or a capped cluster in HSE06-D3(BJ), ωB97M-V, r²SCAN+rVV10, in a triple-zeta basis, in PySCF, 4 runs (1 to 18 atoms): 7 to 261 s each on 8 vCPUs (AMD EPYC, Intel Xeon).", "CCSD(T) of a molecule or a capped cluster in a triple-zeta basis, with MP2 in a quadruple-zeta one, in PySCF, 2 runs (1 to 17 atoms): 4 to 281 s each on 8 vCPUs (AMD EPYC, Intel Xeon).", "CCSD(T) of a molecule or a capped cluster in a triple-zeta basis, with MP2 in a quadruple-zeta one, in PySCF, 2 runs (18 atoms): 904 to 1,502 s each on 16 vCPUs (AMD EPYC).", "search for open lines to the bond with the learned potential PET-MAD and D3(BJ) (83 atoms): 280 s on 16 vCPUs (Intel Xeon).", "search for an intact product with the learned potential PET-MAD and D3(BJ) (83 atoms): 495 s on 16 vCPUs (AMD EPYC)."]}